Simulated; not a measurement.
{"formula": "CuAuS4", "space_group": "P2/c", "property": "electric field gradients and quadrupole couplings", "method": {"name": "r²SCAN", "program": "dft", "known_error": "These runs use's own PAW data, which differ from the ground state's."}, "notes": ["The gradients are for atoms at rest. Vzz is the tensor's principal value of largest size. A coupling is the size of eQVzz/h, for the isotope's tabulated quadrupole moment Q (Stone, IAEA, INDC(NDS)-0833, 2021). A site's number counts its element's sites in the structure's order.", "Spin–orbit coupling is left out, which can move the gradients at and beside Au. In our tests it moved some heavy elements' by next to nothing, and Bi's in Bi₂Se₃ by over half.", "The remaining notes are on the crystal's structure and ground state.", "r²SCAN puts Cu's and Ag's filled d levels too high, so such a compound's gap is typically 0.6 to 1.1 eV too narrow, and can close."], "caution": "Some of these results are doubtful; see the notes after them.", "structure": {"cell": {"a": 7.634, "b": 4.256, "c": 8.41, "beta": 123.22}, "sites": [["Cu", "2e", 0, 0.0489, 0.25], ["Au", "2b", 0.5, 0.5, 0], ["S", "4g", 0.1952, 0.3904, 0.1919], ["S", "4g", 0.2803, 0.1353, 0.0341]], "relaxed_in": "r²SCAN", "starting_structure": "a calculated one from the Alexandria database"}, "values": {"sites": {"Cu": {"Vzz_1e21_V_per_m2": -0.94, "asymmetry": 0.77, "isotope": "63Cu", "quadrupole_coupling_size_MHz": 4.98, "highest_NQR_line_MHz": 2.72}, "Au": {"Vzz_1e21_V_per_m2": 26.5, "asymmetry": 0.4, "Vzz_axis": "at 88° to its shortest bond (to S)", "isotope": "197Au", "quadrupole_coupling_size_MHz": 351, "highest_NQR_line_MHz": 180}, "S1": {"Vzz_1e21_V_per_m2": 19.4, "asymmetry": 0.83, "isotope": "33S", "quadrupole_coupling_size_MHz": 32.5, "highest_NQR_line_MHz": 18.0}, "S2": {"Vzz_1e21_V_per_m2": -20.3, "asymmetry": 0.86, "isotope": "33S", "quadrupole_coupling_size_MHz": 34.0, "highest_NQR_line_MHz": 19.0}}}, "ground_state": {"method": "r²SCAN", "program": "dft", "energy_above_hull_meV_per_atom": 37, "magnetic_order": "none"}, "notes_on_the_results": {"notes": ["By Löwdin's projections in the DFT code, Au's d orbitals hold 9.44 electrons, and dxy + dx²−y² − (dxz + dyz)/2 − dz² is −0.36, with z along the axis of Vzz. These counts move charge from anions to cations, so they compare only between sites with like neighbours, and to about 0.03 electron. A positive imbalance makes Vzz more positive, but uneven p orbitals, which aren't counted, often outweigh it.", "The gradient at Au is less sure than the known error says. Those of linear gold(I) were 11 to 38% too small, and those of square-planar gold(III) up to 1.9 mm/s off, most of all where the measured one is near zero.", "Where the asymmetry is near 1, Vzz's sign and axis say little."]}, "run_times": {"this_property": ["r²SCAN single point with electric field gradients (12 atoms, 168 k-points): 16 s on 4 vCPUs (Intel Xeon).", "r²SCAN single point (12 atoms, 168 k-points): 25 s on 4 vCPUs (AMD EPYC).", "Together these used 2.7 vCPU-minutes."]}}